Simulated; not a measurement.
{"film": "amorphous In–Ga–Zn oxide (In:Ga:Zn = 2:1:2)", "defect": "one H in an oxygen vacancy", "method": "Plane-wave PAW DFT in our DFT code, at the one k-point (¼, ¼, ¼) and at the film's own fixed lattice. r²SCAN found the structures, with the middle of a smooth cutoff at 330 eV in the searches and then at 540 eV. HSE06, DD-PBE0 and HISS are single points at those structures, at 510 eV. DD-PBE0 has 1/ε∞ = 0.265 of exact exchange, by the film's calculated ε∞, and HISS is a double range-separated hybrid. An even number of electrons was relaxed without spin, and then tested for a lower magnetic state in r²SCAN, but in the hybrids only at saddles with a narrow gap. \"HSE06, relaxed\" is no single point, but has each structure converged again in HSE06. At each charge DFT relaxed starting structures about the site, and for a full shell that stayed there a learned potential proposed more. The lowest form at the site was taken, which needn't be the lowest in the cell. Where hops were searched, it then settled, step by step, into any lower minimum that it reaches with its electrons kept, either over less than 0.2 eV or, if that minimum is no hop away, by a way no higher than its lowest hop. Values are for the settled form unless they say otherwise. Only forms with the H on metal were searched, and a hydroxyl beside trapped electrons may lie lower. Further electrons count as the defect's if a metal within 4.2 Å of the H has a good share of them, so their trap may be a new bond beside it. Some starts at −1 moved metals or an O by 1 to 3 Å to make room for one, and how fast such a form arises is unknown. The learned potential followed up only the first round of those starts, and only where that gave a new or lower form. A formation energy has the Fermi level at the conduction edge, counts O from ½O₂ and H from ½H₂ at rest, and has Kumagai and Oba's correction for a charge's images. A level (q/q′) is the Fermi level at which those charges tie. Levels are counted from the same method's conduction edge in the perfect cell, with its atoms at rest, so a negative one is in the gap and a positive one in the band. A hop moves an O or H by over 1.5 Å to another site, or changes what an H is bonded to. It keeps any trapped electrons at every minimum and saddle on its way, and in r²SCAN has a barrier back of at least 0.15 eV. Its barrier is r²SCAN's highest saddle over the start, with no zero-point energy or correction for images. Where it has several, those within 0.1 eV of that one were tested too, and some lower ones, as where its prefactor is large. Its rate adds the waiting time over any of them that lengthens the wait by a quarter or more in some method. An untested one may still be the slowest. A rate is along that one way, and counts no time in any minimum but the start. A hop's end may fall further. A single hop may be undone, so these aren't the activation energies of diffusion. Rates are from harmonic transition-state theory with quantum modes and no thermal expansion, times Skodje and Truhlar's tunnelling factor for a parabolic barrier. A prefactor is one saddle's rate divided by exp(−barrier/kT), so it includes the zero-point energy, which the barrier leaves out. Every method's rate has r²SCAN's prefactor, in which any other mode within 15 cm⁻¹ of zero counts as 15. A site that has no such form, as one that traps nothing, has no value. A hop is a site's lowest of its sort in r²SCAN, even where the defect would sooner ionise. A site has no value where none of that sort was converged, and may have none where its search suggests a lower one, so those that have one needn't be typical. Nor has it one in a method in which the hop is shallow, with a filled level at its start or a counted saddle over the conduction edge or within 0.3 eV of it. Two sites of a cell that give the same values, as where they lead to one form, count once. Each quantity is over the sites that have it in all the methods shown, and a method that lacks over a fifth of its sites isn't shown. Sites are grouped by the metals about the vacant site, the hydroxyl's O or the hydride, and for a level about the O that was taken out.", "film's_making": "The film is modelled by 7 cubic, periodic and stoichiometric cells of 161 atoms, with no surface and no hydrogen of their own. A learned potential cooled each from a melt, at 10 K/ps from 1,900 to 700 K, at no pressure. 1 more of this film's cells was dropped for beginning to crystallise. r²SCAN relaxed the cells to zero pressure, though a cube keeps a shear stress of about 1 GPa, and aged them: it put a vacancy (neutral, and +2) or a proton at each O, or a hydride beside each metal atom, relaxed, undid that and relaxed again, and kept any form that was over 0.04 eV lower with no O–O or metal–metal bond. A wider search can still find lower ones. A sputtered or ALD film isn't made so, and its structure may differ.", "known_errors": {"levels": "At 34 sites r²SCAN's search was repeated with twice the effort and another seed. Of their 60 forms, 49 kept their energy within 0.05 eV. Seven came out lower, by up to 0.4 eV (about 30% of r²SCAN's gap), and four higher, by up to 0.75. Forms in five compositions were relaxed again in cells eight times as large, in r²SCAN at the lower cutoff and with no new search. Some bare vacancies then gave their electrons to the band, and fell by 0.4 to 1.5 eV (30% of r²SCAN's gap or more), so the small cell can hold forms that a film wouldn't. They were all three neutral ones whose filled level lay within 0.3 eV of the conduction edge, three of 13 from there to 0.7, and seven of nine at +1 within 0.6, but none of 13 deeper forms. With electrons kept at the defect, 39 levels moved by 0.05 eV (root mean square; 4% of that gap), and 81 formation energies by 0.06, but 20 others, in which more than five atoms move over 0.5 Å, by 0.18 (15%). At the same structures, 16 r²SCAN levels differed in VASP by 0.04 eV, and 40 formation energies by 0.07 (root mean squares; 3 and 5% of the gap). From each method's conduction edge, 29 levels lay on average 0.57 eV higher in r²SCAN than in the RPA with G₀W₀'s edge, and 0.40 higher in HSE06 (19 and 14% of G₀W₀'s gap). DD-PBE0's and HISS's differed from the RPA's by 2 and 5% of it (root mean squares), though their gaps are 17% wider. Those tests were made before starts that rearrange the film were added at −1. With about twice the starts, that form's energy then stayed within 0.05 eV at 11 of 16 sites, fell at two, by up to 0.7 eV (about half of r²SCAN's gap), and rose at three, by up to 0.5. In cells eight times as large, 20 forms with two electrons trapped beside one H were relaxed again too. Five of the nine whose filled level lay over r²SCAN's conduction edge or within 0.3 eV of it gave them to the band, but none of 11 deeper ones. With their electrons kept, their levels moved by 0.05 eV (root mean square; 3% of r²SCAN's gap). ", "hops": "At 34 sites r²SCAN's search was repeated with twice the effort and another seed. Of their 50 lowest barriers, 37 stayed within 0.05 eV. The rest moved by a median of 24%, and three several-fold, mostly as the defect began in another form. At the full cutoff and with opposite finite differences, 12 hops' r²SCAN prefactors moved by 0.08 of a decade (root mean square; 20%), but the harmonic approximation itself wasn't tested. Converged again in cells eight times as large, in r²SCAN at the lower cutoff, 61 barriers moved by 0.10 eV (root mean square; 12% of their mean), and most where the defect rearranges the film widely. Nine more had saddles whose filled level lay over r²SCAN's conduction edge or within 0.3 eV of it, and at least four of those ionised. Even with their electrons kept at the defect, the nine fell by 25% on average (17% in HSE06 at those structures), and two by over 75%. At the same structures, 31 r²SCAN barriers differed in VASP by 0.05 eV (root mean square; 6%). Against the RPA at the same structures, 36 barriers of defects with H were on average 12% lower in r²SCAN, and 7 to 8% in HSE06 and DD-PBE0, while HISS's scattered by 12%. For 24 of bare vacancies, the root mean square difference was 5% in HSE06 and DD-PBE0, 10% in r²SCAN and 14% in HISS."}, "lab_check": {"levels": "We found no measured thermodynamic level or formation energy of this defect in an amorphous film, so those and their trends with composition are unchecked. In crystalline ZnO, r²SCAN makes H on an O site a shallow donor, as is observed. Five of hydrogen's harmonic wavenumbers in crystalline ZnO and In₂O₃ were 5.3% from measured ones in r²SCAN (root mean square, with the stretches' anharmonicity taken out), which just misses our bar of 5%. This defect's two were 8% low and 5% high. HSE06's gap of amorphous InGaZnO₄ is 21% under measured ones, and DD-PBE0's and HISS's are 8 to 9% over.", "hops": "We found no measured barrier or rate that is known to be this defect's, so these values are unchecked. Models of films' anneals and transistors' drift that were built on like calculations have missed their tests against measurements."}, "density_g/cm³": 6.03, "sites": "21 in 7 cells, each chosen at random, apart from its cell's others", "of_which_are_in_a_lower_form_of_their_cell,_to_which_the_defect_led,_and_needn't_be_typical": 1, "mean_gap_eV": {"r²SCAN": 1.21, "HSE06": 2.32, "DD-PBE0": 3.15, "HISS": 3.23, "HSE06, relaxed": 2.37}, "sites_that_trap_no_further_electrons_in_r²SCAN,_which_alone_searched_them": 0, "other_sites_by_their_stable_charge_at_the_conduction_edge,_before_any_hop": {"r²SCAN": {"+1": 21}, "HSE06": {"+1": 21}, "DD-PBE0": {"+1": 21}, "HISS": {"+1": 21}, "HSE06, relaxed": {"+1": 20}}, "sites_whose_lowest_way_out_found_in_r²SCAN_is_to_ionise,_by_charge": {"+1": 1}, "the level (+1/−1) from the conduction edge, in eV": {"sites": 20, "mean": {"r²SCAN": 0.97, "HSE06": 0.79, "DD-PBE0": 0.44, "HISS": 0.51, "HSE06, relaxed": 0.75}, "standard_deviation": {"r²SCAN": 0.19, "HSE06": 0.2, "DD-PBE0": 0.2, "HISS": 0.24, "HSE06, relaxed": 0.2}, "least": {"r²SCAN": 0.69, "HSE06": 0.45, "DD-PBE0": 0.08, "HISS": 0.02, "HSE06, relaxed": 0.4}, "most": {"r²SCAN": 1.29, "HSE06": 1.12, "DD-PBE0": 0.77, "HISS": 0.87, "HSE06, relaxed": 1.09}, "note": "At 1 of the film's sites the form at charge −1 lies over 1 eV above another trap that its search found, and such sites raise the mean. At 12 of those 20 sites it rests on a form that is shallow in r²SCAN, with a filled level over the conduction edge or within 0.3 eV of it, and half or more of such forms ionised in a larger cell."}, "the level (+1/−1) from the conduction edge once each charge has made the most downhill of its lowest few hops, if any, in eV": {"sites": 19, "mean": {"r²SCAN": 1.09, "HSE06": 0.94, "DD-PBE0": 0.59, "HISS": 0.65, "HSE06, relaxed": 0.9}, "standard_deviation": {"r²SCAN": 0.25, "HSE06": 0.26, "DD-PBE0": 0.26, "HISS": 0.29, "HSE06, relaxed": 0.26}, "least": {"r²SCAN": 0.73, "HSE06": 0.45, "DD-PBE0": 0.08, "HISS": 0.02, "HSE06, relaxed": 0.42}, "most": {"r²SCAN": 1.64, "HSE06": 1.47, "DD-PBE0": 1.12, "HISS": 1.24, "HSE06, relaxed": 1.43}, "note": "At 1 of the film's sites the form at charge −1 lies over 1 eV above another trap that its search found, and such sites raise the mean. At 12 of those 19 sites it rests on a form that is shallow in r²SCAN, with a filled level over the conduction edge or within 0.3 eV of it, and half or more of such forms ionised in a larger cell."}, "the formation energy at charge +1, in eV": {"sites": 21, "mean": {"r²SCAN": 2.88, "HSE06": 2.91, "DD-PBE0": 3.29, "HISS": 3.51, "HSE06, relaxed": 2.94}, "standard_deviation": {"r²SCAN": 0.32, "HSE06": 0.34, "DD-PBE0": 0.35, "HISS": 0.41, "HSE06, relaxed": 0.34}, "least": {"r²SCAN": 2.27, "HSE06": 2.28, "DD-PBE0": 2.63, "HISS": 2.68, "HSE06, relaxed": 2.26}, "most": {"r²SCAN": 3.34, "HSE06": 3.4, "DD-PBE0": 3.78, "HISS": 4.08, "HSE06, relaxed": 3.42}}, "the formation energy at charge −1, in eV": {"sites": 20, "mean": {"r²SCAN": 4.81, "HSE06": 4.48, "DD-PBE0": 4.15, "HISS": 4.52, "HSE06, relaxed": 4.43}, "standard_deviation": {"r²SCAN": 0.45, "HSE06": 0.46, "DD-PBE0": 0.46, "HISS": 0.53, "HSE06, relaxed": 0.45}, "least": {"r²SCAN": 4.22, "HSE06": 3.94, "DD-PBE0": 3.59, "HISS": 3.74, "HSE06, relaxed": 3.9}, "most": {"r²SCAN": 5.79, "HSE06": 5.58, "DD-PBE0": 5.27, "HISS": 5.81, "HSE06, relaxed": 5.52}, "note": "At 1 of the film's sites the form at charge −1 lies over 1 eV above another trap that its search found, and such sites raise the mean. At 12 of those 20 sites it rests on a form that is shallow in r²SCAN, with a filled level over the conduction edge or within 0.3 eV of it, and half or more of such forms ionised in a larger cell."}, "the trapped electrons' Kohn–Sham level, where it's the highest filled one, at charge −1, from the conduction edge, in eV": {"sites": 20, "mean": {"r²SCAN": -0.22, "HSE06": -0.8, "DD-PBE0": -1.56, "HISS": -1.31, "HSE06, relaxed": -0.89}, "standard_deviation": {"r²SCAN": 0.37, "HSE06": 0.46, "DD-PBE0": 0.49, "HISS": 0.55, "HSE06, relaxed": 0.37}, "least": {"r²SCAN": -0.69, "HSE06": -1.41, "DD-PBE0": -2.2, "HISS": -2.06, "HSE06, relaxed": -1.45}, "most": {"r²SCAN": 0.4, "HSE06": 0.05, "DD-PBE0": -0.64, "HISS": -0.23, "HSE06, relaxed": -0.29}, "note": "It leaves out any site whose level is buried in the valence band in one of these methods, and so may be too shallow. At 12 of those 20 sites it rests on a form that is shallow in r²SCAN, with a filled level over the conduction edge or within 0.3 eV of it, and half or more of such forms ionised in a larger cell."}, "the energy of filling the same site's vacancy from H₂, from charge 0 to +1, for each H and with electrons at the conduction edge, in eV": {"sites": 18, "mean": {"r²SCAN": -0.78, "HSE06": -0.56, "DD-PBE0": -0.23, "HISS": -0.4, "HSE06, relaxed": -0.52}, "standard_deviation": {"r²SCAN": 0.24, "HSE06": 0.24, "DD-PBE0": 0.25, "HISS": 0.28, "HSE06, relaxed": 0.24}, "least": {"r²SCAN": -1.21, "HSE06": -0.95, "DD-PBE0": -0.61, "HISS": -0.74, "HSE06, relaxed": -0.92}, "most": {"r²SCAN": -0.2, "HSE06": 0.09, "DD-PBE0": 0.43, "HISS": 0.29, "HSE06, relaxed": 0.11}}, "the energy of filling the same site's vacancy from H₂, from charge +2 to +1, for each H and with electrons at the conduction edge, in eV": {"sites": 16, "mean": {"r²SCAN": -0.44, "HSE06": -0.59, "DD-PBE0": -0.96, "HISS": -1.03, "HSE06, relaxed": -0.61}, "standard_deviation": {"r²SCAN": 0.54, "HSE06": 0.53, "DD-PBE0": 0.53, "HISS": 0.59, "HSE06, relaxed": 0.53}, "least": {"r²SCAN": -1.66, "HSE06": -1.82, "DD-PBE0": -2.19, "HISS": -2.29, "HSE06, relaxed": -1.81}, "most": {"r²SCAN": 0.19, "HSE06": 0.08, "DD-PBE0": -0.27, "HISS": -0.14, "HSE06, relaxed": 0.04}}, "the barrier of the lowest hop found at charge +1 (H moves among the metals), in eV": {"sites": 13, "mean": {"r²SCAN": 1.72, "HSE06": 1.75, "DD-PBE0": 1.76, "HISS": 1.88, "HSE06, relaxed": 1.74}, "standard_deviation": {"r²SCAN": 0.84, "HSE06": 0.87, "DD-PBE0": 0.88, "HISS": 0.95, "HSE06, relaxed": 0.87}, "least": {"r²SCAN": 0.56, "HSE06": 0.54, "DD-PBE0": 0.54, "HISS": 0.59, "HSE06, relaxed": 0.58}, "most": {"r²SCAN": 2.86, "HSE06": 2.83, "DD-PBE0": 2.88, "HISS": 3.27, "HSE06, relaxed": 2.82}}, "log10 of the rate per second of the lowest hop found at charge +1 (H moves among the metals), at 100 °C": {"sites": 13, "mean": {"r²SCAN": -9.9, "HSE06": -10.3, "DD-PBE0": -10.4, "HISS": -12.1, "HSE06, relaxed": -10.2}, "standard_deviation": {"r²SCAN": 10.6, "HSE06": 10.9, "DD-PBE0": 11.0, "HISS": 11.9, "HSE06, relaxed": 10.9}}, "log10 of the rate per second of the lowest hop found at charge +1 (H moves among the metals), at 250 °C": {"sites": 13, "mean": {"r²SCAN": -3.3, "HSE06": -3.6, "DD-PBE0": -3.7, "HISS": -4.9, "HSE06, relaxed": -3.5}, "standard_deviation": {"r²SCAN": 7.4, "HSE06": 7.6, "DD-PBE0": 7.6, "HISS": 8.3, "HSE06, relaxed": 7.5}}, "log10 of the rate per second of the lowest hop found at charge +1 (H moves among the metals), at 400 °C": {"sites": 13, "mean": {"r²SCAN": 0.4, "HSE06": 0.2, "DD-PBE0": 0.1, "HISS": -0.8, "HSE06, relaxed": 0.2}, "standard_deviation": {"r²SCAN": 5.6, "HSE06": 5.7, "DD-PBE0": 5.8, "HISS": 6.3, "HSE06, relaxed": 5.7}}, "the barrier of the lowest hop found at charge +1 (from H on metal to a hydroxyl), in eV": {"sites": 19, "mean": {"r²SCAN": 1.21, "HSE06": 1.26, "DD-PBE0": 1.29, "HISS": 1.49, "HSE06, relaxed": 1.26}, "standard_deviation": {"r²SCAN": 0.23, "HSE06": 0.25, "DD-PBE0": 0.25, "HISS": 0.32, "HSE06, relaxed": 0.25}, "least": {"r²SCAN": 0.68, "HSE06": 0.75, "DD-PBE0": 0.78, "HISS": 0.89, "HSE06, relaxed": 0.75}, "most": {"r²SCAN": 1.49, "HSE06": 1.61, "DD-PBE0": 1.64, "HISS": 1.87, "HSE06, relaxed": 1.6}, "note": "In r²SCAN the defect would probably ionise first at 1 of them."}, "log10 of the rate per second of the lowest hop found at charge +1 (from H on metal to a hydroxyl), at 100 °C": {"sites": 18, "mean": {"r²SCAN": -2.0, "HSE06": -2.7, "DD-PBE0": -3.1, "HISS": -5.6, "HSE06, relaxed": -2.7}, "standard_deviation": {"r²SCAN": 3.0, "HSE06": 3.1, "DD-PBE0": 3.2, "HISS": 4.0, "HSE06, relaxed": 3.2}}, "log10 of the rate per second of the lowest hop found at charge +1 (from H on metal to a hydroxyl), at 250 °C": {"sites": 18, "mean": {"r²SCAN": 2.3, "HSE06": 1.8, "DD-PBE0": 1.5, "HISS": -0.3, "HSE06, relaxed": 1.8}, "standard_deviation": {"r²SCAN": 2.1, "HSE06": 2.2, "DD-PBE0": 2.2, "HISS": 2.8, "HSE06, relaxed": 2.3}}, "log10 of the rate per second of the lowest hop found at charge +1 (from H on metal to a hydroxyl), at 400 °C": {"sites": 18, "mean": {"r²SCAN": 4.7, "HSE06": 4.3, "DD-PBE0": 4.1, "HISS": 2.7, "HSE06, relaxed": 4.4}, "standard_deviation": {"r²SCAN": 1.6, "HSE06": 1.7, "DD-PBE0": 1.7, "HISS": 2.1, "HSE06, relaxed": 1.7}}}